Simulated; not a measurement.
{"formula": "CaMgGeO4", "space_group": "Pnma", "property": "relaxed structure and formation energy", "method": {"name": "r²SCAN", "program": "dft", "known_error": "On oxides and halides in our tests, it missed measured formation enthalpies by 0.07 eV per atom and volumes by 1% on average. Its competing phases and elements may have used one too. Put on one zero, their energies agreed within 0.13 meV per atom in nine of ten, but about one magnetic run in fifty ended in another state."}, "notes": ["A learned potential took the relaxation's first steps, and DFT finished it. No distortion of lower symmetry was looked for, except any that an order of spins or orbitals brings, so the crystal may be unstable against one.", "The hull is built from a list of measured and predicted phases of these elements, in the same method. Most of those were relaxed by a learned potential and then loosely by DFT, which in a few left the potential's cell as it was.", "A label such as O1 counts that element's sites, in the structure's order.", "The formation energy is relative to fcc Ca, hcp Mg, diamond Ge and O₂ molecules.", "Our list of phases has no other structure of this formula, so none was compared.", "The gap in r²SCAN is typically 20 to 30% too narrow, by our tests."], "values": {"formation_energy_eV_per_atom": -2.685, "energy_above_hull_meV_per_atom": 0, "cohesive_energy_eV_per_atom": 5.4, "band_gap_eV": 4.45, "gap_is_direct": false, "least_direct_gap_eV": 4.46, "density_g_per_cm3": 3.73, "volume_Å3_per_atom": 12.79, "magnetic_order": "none", "dimensions_of_bonding": 3, "is_polar": false, "nearest_neighbours_Å": {"Ge–O": 1.74, "Mg–O": 2.11, "Ca–O": 2.29}, "neighbours": {"Ca": "6 O at 2.29 to 2.45 Å [CaO₆ octahedron, angles 70 to 103°]", "Mg": "6 O (2 at 2.11, 2 at 2.13 and 2 at 2.16 Å) [MgO₆ octahedron, angles 79 to 101°]", "Ge": "4 O (1 at 1.74, 2 at 1.77 and 1 at 1.78 Å) [GeO₄ tetrahedron, angles 99 to 119°]", "O1": "1 Ge at 1.78 Å, 2 Mg at 2.11 Å and 1 Ca at 2.31 Å", "O2": "1 Ge at 1.74 Å, 2 Mg at 2.16 Å and 1 Ca at 2.45 Å", "O3": "1 Ge at 1.77 Å, 1 Mg at 2.13 Å and 2 Ca at 2.29 and 2.43 Å"}, "shortest_distances_of_other_pairs_Å": {"Mg–Ge": 2.79, "Ca–Ge": 3.08, "Mg–Mg": 3.19, "Ca–Mg": 3.47, "Ge–Ge": 3.75}, "lowest_mixture_of_other_formulas": [{"formula": "Ca2GeO4", "space_group": "Pnma", "share_of_atoms": 0.5, "formation_energy_eV_per_atom": -2.803, "structure_is_from": "the Materials Project"}, {"formula": "Mg2GeO4", "space_group": "Fd-3m", "share_of_atoms": 0.5, "formation_energy_eV_per_atom": -2.568, "structure_is_from": "the Materials Project"}], "energy_above_that_mixture_meV_per_atom": 0}, "structure": {"cell": {"a": 11.241, "b": 6.379, "c": 4.993}, "sites": [["Ca", "4c", 0.2255, 0.25, 0.488], ["Mg", "4a", 0, 0, 0], ["Ge", "4c", 0.42, 0.25, 0.9214], ["O", "4c", 0.0577, 0.25, 0.7559], ["O", "4c", 0.4209, 0.25, 0.2693], ["O", "8d", 0.1474, 0.5319, 0.2645]], "relaxed_in": "r²SCAN", "before_relaxation": {"source": "a calculated one from the Materials Project", "space_group": "Pnma", "cell": {"a": 11.377, "b": 6.457, "c": 5.051}, "sites": [["Ca", "4c", 0.2246, 0.25, 0.4885], ["Mg", "4a", 0, 0, 0], ["Ge", "4c", 0.4192, 0.25, 0.9212], ["O", "4c", 0.0571, 0.25, 0.7562], ["O", "4c", 0.4202, 0.25, 0.2694], ["O", "8d", 0.1482, 0.532, 0.2641]]}}, "notes_on_the_results": {"notes": ["Through its 6 O, Ca shares edges with 2 Mg and 1 Ge, and corners with 4 Ca (Ca–O–Ca 120°), 4 Mg and 4 Ge. Through its 6 O, Mg shares edges with 2 Ca, 2 Mg and 2 Ge, and corners with 4 Ca and 2 Ge. Through its 4 O, Ge shares edges with 1 Ca and 2 Mg, and corners with 4 Ca and 2 Mg.", "The relaxed crystal is itself among the listed phases, one from the Materials Project, and the Materials Project or the COD lists a sample in its space group.", "No moments survive from a start with parallel spins.", "The band gap is indirect, from a point near k = (0, 0, 0.13) to Γ. At their nearest, the two edges' k-points lie 0.17 Å⁻¹ apart. The least direct gap lies at Γ. Here k is in the reciprocal axes of the conventional cell."]}, "run_times": {"relaxation_and_ground_state": ["r²SCAN single point (28 atoms, 24 k-points, spin-polarised): 22 s on 4 vCPUs (AMD EPYC).", "r²SCAN single point (28 atoms, 120 k-points): 10 s on 16 vCPUs (AMD EPYC).", "r²SCAN relaxation (28 atoms, 24 k-points, 4 steps): 8 s on 16 vCPUs (AMD EPYC).", "r²SCAN single point with band energies (28 atoms, 24 k-points, bands at 67 k-points): 13 s on 16 vCPUs (AMD EPYC).", "r²SCAN single point with band energies (28 atoms, 24 k-points, bands at 11 k-points): 17 s on 4 vCPUs (AMD EPYC).", "Together these used 11 vCPU-minutes."]}}